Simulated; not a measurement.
{"formula": "KLaGeSe4", "space_group": "P2_1", "property": "refractive index and optical absorption", "method": {"name": "r²SCAN+rVV10 by independent particles, moved to HSE06's gap, without excitons, local fields, phonons or spin–orbit coupling", "program": "dft", "known_error": "In our tests on 54 crystals with direct gaps over 1.2 eV, it missed the refractive index measured below the gap by 3% on average, while Abbe numbers were about a quarter too high, and absorption near the edge was often only half the measured."}, "notes": ["r²SCAN+rVV10 misplaces the f levels of La, so the transitions from or to them are unreliable.", "The onsets share the error of HSE06's gap. In our tests on 150 semiconductors to which it gave 1 to 4 eV, HSE06 missed the measured gap by 0.3 eV on average, and was up to about 1 eV too narrow in ionic ones.", "Coordinates of k are in the reciprocal axes of the conventional cell.", "The remaining notes are on the crystal's structure and ground state.", "The gap in r²SCAN+rVV10 is typically 20 to 30% too narrow, by our tests."], "caution": "Some of these results are doubtful; see the notes after them.", "values": {"refractive_index_at_long_wavelengths": 2.38, "electronic_permittivity": 5.69, "refractive_index_at_589_nm": 2.56, "refractive_index_at_589_nm_by_polarisation": {"nearly perpendicular to the ab plane": 2.45, "at 4° from a": 2.6, "along b": 2.61}, "birefringence_at_long_wavelengths": 0.108, "birefringence_at_589_nm": 0.159, "abbe_number": null, "onset_of_direct_absorption_at_1_per_μm_eV": 2.74, "onset_above_band_gap_eV": 0.22, "onset_of_direct_absorption_at_10_per_μm_eV": 3.44, "direct_absorption_at_589_nm_per_μm": 0, "efficiency_of_an_ideal_solar_cell_0.5_μm_thick_by_direct_absorption_percent": 8.1}, "structure": {"cell": {"a": 6.903, "b": 7.039, "c": 8.914, "beta": 107.88}, "sites": [["K", "2a", 0.2432, 0, 0.4375], ["La", "2a", 0.2673, 0.0075, 0.9447], ["Ge", "2a", 0.2837, 0.4773, 0.1867], ["Se", "2a", 0.0844, 0.4312, 0.9218], ["Se", "2a", 0.0863, 0.4733, 0.3558], ["Se", "2a", 0.4707, 0.7332, 0.7632], ["Se", "2a", 0.4889, 0.7506, 0.2236]], "relaxed_in": "r²SCAN+rVV10", "starting_structure": "a calculated one from the Materials Project"}, "ground_state": {"method": "r²SCAN+rVV10", "program": "dft", "energy_above_hull_meV_per_atom": 0, "magnetic_order": "none"}, "notes_on_the_results": {"notes": ["Every transition is moved up by 0.53 eV, which makes the least direct gap 2.59 eV, as in HSE06. The band gap in HSE06 is 2.52 eV, and without phonons nothing is absorbed between the two.", "The transition across r²SCAN+rVV10's least direct gap, at a point near k = (0.05, 0, −0.19), is weak: its Kane energy 2|p|²/m is 0.17 eV, as a mean over polarisations. The first transition at that point whose mean Kane energy is 1 eV or more lies 0.32 eV higher.", "Some polarisation reaches 1 per μm at 2.71 eV, and at 3.01 eV all of them do, a spread of 0.30 eV. The first polarisation lies along b and the last perpendicular to the ab plane, 90° apart.", "Up to 10 eV, the mean ε₂, smoothed, has a peak of 11 at 6.4 eV.", "The mean index rises by 0.1802 from 656 to 486 nm, for an Abbe number of 8.6, which doesn't count, since the crystal absorbs at or near those wavelengths.", "Sunlight (AM1.5G) offers 5.9 mA/cm² above the band gap of 2.52 eV, of which a film 500 nm thick on a mirror, with no reflection at its front, absorbs 4.0 by direct transitions. With only the radiative loss of a perfect absorber with that gap, a film's efficiency would be 8.1%.", "Spin–orbit coupling, which is left out, narrows the band gap by 0.06 eV, and may move the onsets by as much."]}, "run_times": {"this_property": ["HSE06 single point with band energies (14 atoms, 24 k-points, bands at 4 k-points): 1.7 min on 16 vCPUs (AMD EPYC).", "r²SCAN+rVV10 single point with independent-particle optics, 2 runs (14 atoms, 48 k-points): 80 s (1 k-point for the optics, 51 empty bands) and 18 min (97 empty bands) on 4 vCPUs (AMD EPYC).", "Together these used 1.7 vCPU-hours."]}}